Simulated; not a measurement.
{"material": "amorphous Ge₃₈Sb₂₂Te₄₀", "family": "selector and phase-change alloys", "design": {"base": "Te", "second": "Ge", "second_percent": 38, "third": "Sb", "third_percent": 22, "fourth": null, "fourth_percent": 0}, "nominal_atomic_percent": {"Ge": 38.0, "Sb": 22.0, "Te": 40.0}, "method": "A learned potential (a NEP) cooled 6 melts of about 100 atoms (starting temperature 1200 K) at 0.7 to 2.1 K/ps, under 0.3 GPa, and another, PET-MAD, annealed them. r²SCAN+rVV10 then relaxed each glass's atoms and volume at 0 K. The melts were cooled under a load, which was chosen to bring six trial glasses near their measured densities. So fast a quench leaves more disorder than a real glass has, and the composition may really crystallise or unmix. The cells were relaxed in r²SCAN+rVV10 at one k-point, without spin, first by VASP and then more tightly by our DFT code, which moved a cell's atoms by up to 0.10 Å. The density, the neighbours, the spectrum and HSE06's levels are our DFT code's, of the cells as it left them. The moduli, the formation energy and any dielectric constant are VASP's, of the cells as VASP had left them. A cell counts as relaxed if no force is over 0.15 eV/Å. A learned potential proposes how the ions follow a strain or a field, and directions in which it slides are pinned. That can leave one cell's modulus a fifth too high. The moduli are Voigt's averages, an upper bound. Neighbours are counted within 0.4 Å of the sum of their covalent radii but not across four-membered rings, and their means are over the atoms. The mean bond length averages each kind of bond's median. The formation energy is from the elements' crystals and molecules, whose runs had their own cutoff and k-meshes, with no correction. The electrons' responses are plain r²SCAN's. The spectrum is our DFT code's, of independent electrons on a 2×2×2 mesh, with the empty bands raised by HSE06's shift. Tauc's line is fitted where α is 100,000 to 400,000 per cm. The index is at 1550 nm, from that spectrum alone. The index leaves out the defects' absorption, below the Tauc gap or under 0.25 eV in r²SCAN. A nearly gapless cell's index can be a fifth from the others'. The gap between a cell's HSE06 levels is left out where its gap at Γ in r²SCAN+rVV10 is under 0.25 eV, as such a cell may have a lower state with spin. In plain r²SCAN the mean gap of the cells whose HSE06 gaps are given is 0.41 eV at Γ, but 0.20 eV on the spectrum's mesh, so a gap at Γ can overstate a cell's band gap.", "check_against_measurements": {"summary": "Against measurements on chalcogenide films and glasses, this method's mean error, and its root-mean-square error in a change, were: density 3% low and 4% (32 cases, and 1 with no value); Young's modulus 14% low and 20% (32 cases); index 7% high and 11% (18 cases); dielectric constant κ 4% high and 24% (8 cases, and 2 with no value); Tauc gap 22% low and 29% (27 cases). Over amorphous materials of all sorts, they were 1% high and 2% for 50 bond lengths, and 1% high and 13% for 53 coordination numbers. Between like materials the Tauc gap did no better than predicting no change. There were too few cases to judge dielectric constant κ. No formation energy or thermal conductivity was compared. The check didn't have our DFT code's relaxation, spectra and levels, so the errors with those are untested.", "properties": {"density": {"bar": "met", "least_change_taken_as_resolved": "10%"}, "Young's modulus": {"bar": "missed, with an error in a change of 20%, against a bar of 13% and 44% for predicting no change", "least_change_taken_as_resolved": "22%"}, "refractive index": {"bar": "missed, with an error in a change of 11%, against a bar of 3.5% and 22% for predicting no change", "least_change_taken_as_resolved": "13%"}, "mean bond length": {"bar": "missed, with an error in a change of 2.7% among films, against a bar of 2% and 22% for predicting no change", "least_change_taken_as_resolved": "4%"}, "mean coordination number": {"bar": "missed, with an error in a change of 13% (15% among films), against a bar of 10% and 69% for predicting no change", "least_change_taken_as_resolved": "17%"}}, "failed": {"Tauc gap, between like materials": "an error in a change of 29%, against a bar of 9% and 24% for predicting no change"}}, "density_g_per_cm3": {"mean": 5.648, "standard_error": 0.03, "cells": 6}, "youngs_modulus_gpa": null, "refractive_index": null, "tauc_gap_ev": {"mean": 0.383, "standard_error": 0.045, "cells": 6}, "mean_coordination": {"mean": 3.05, "standard_error": 0.01, "cells": 6}, "mean_bond_length_angstrom": {"mean": 2.705, "standard_error": 0.003, "cells": 6}, "formation_energy_ev_per_atom": {"mean": 0.073, "standard_error": 0.001, "cells": 6}, "reuss_lower_bound_on_youngs_modulus_gpa": null, "neighbours": {"Ge": {"Ge": {"number": 1.342, "median_distance_angstrom": 2.499}, "Sb": {"number": 0.632, "median_distance_angstrom": 2.692}, "Te": {"number": 1.737, "median_distance_angstrom": 2.685}}, "Sb": {"Ge": {"number": 1.091, "median_distance_angstrom": 2.692}, "Sb": {"number": 0.848, "median_distance_angstrom": 2.927}, "Te": {"number": 1.242, "median_distance_angstrom": 2.879}}, "Te": {"Ge": {"number": 1.65, "median_distance_angstrom": 2.685}, "Sb": {"number": 0.683, "median_distance_angstrom": 2.879}}}, "spectrum": {"note": "Near and below the gap it includes the defect states that so fast a quench leaves. There one cell's transition can dominate, and so coarse a mesh can exaggerate it. Points that those lowest transitions dominate are left out.", "photon_energy_ev": [0.9, 1.4, 1.9, 2.4, 2.9, 3.4], "epsilon_2": [10.786, 14.482, 17.232, 18.899, 19.356, 17.634]}, "each_cells_hse06_gap_between_levels_at_gamma_ev": [0.645, null, 0.665, 0.663, 0.604, 0.482], "hse06_shift_of_the_spectrum_ev": 0.241, "each_cells_refractive_index": [null, 4.482, 4.78, null, 5.48, 4.625], "notes_on_the_results": {"why_null": "Values of refractive_index and each_cells_refractive_index that aren't known to be sound are left out. Values of youngs_modulus_gpa and reuss_lower_bound_on_youngs_modulus_gpa that aren't known to be sound are left out.", "remarks": ["1 of the 6 melts showed Bragg peaks at first, and ended amorphous only when cooled again, faster.", "Cell 1 gave no response to a field. As VASP had left it, its gap in r²SCAN is under 0.25 eV on the spectrum's finer mesh, which is too narrow for a finite field, and its response is left out.", "Cell 2 gave no response to a field. As VASP had left it, its gap in r²SCAN is under 0.25 eV, which is too narrow for a finite field.", "Cell 3 gave no response to a field. As VASP had left it, its ε∞ was very uneven or far too large, as a level in the gap can make it, and is left out.", "Cell 4 gave no response to a field. As VASP had left it, its gap in r²SCAN is under 0.25 eV on the spectrum's finer mesh, which is too narrow for a finite field, and its response is left out.", "HSE06's highest filled and lowest empty levels at Γ may be a defect's.", "HSE06's shift is how much further apart it puts the six levels on each side of the gap, on average, than r²SCAN does.", "Tauc's line is fitted to the cells' mean r²SCAN spectrum of independent electrons, raised by HSE06's shift, where α is 100,000 to 400,000 cm⁻¹.", "The cells that have a spectrum have a mean density of 5.648 g/cm³."]}, "run_times": ["melt and quench on a learned NEP in LAMMPS, and an anneal on PET-MAD-S 1.6, 6 runs (100 atoms): 661 to 875 s each on 4 vCPUs (Intel Xeon).", "r²SCAN+rVV10 relaxation in our DFT code, 6 runs (100 atoms): 58 to 135 s each on 8 vCPUs (AMD EPYC).", "r²SCAN optical spectrum and HSE06 levels in our DFT code, 6 runs (100 atoms): 117 to 192 s each on 16 vCPUs (AMD EPYC)."]}